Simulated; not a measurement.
{"material": "amorphous Ta₂O₅", "defect": "Re in place of Ta", "method": "These results are calculated by density functional theory, in the hybrid HSE06 unless a key names another functional. The film is modelled by 6 periodic cells, with no surface, which were chosen from 8 for a low energy and a wide gap. First the learned potential PET-MAD-S 1.6 quenched them from the melt at about 70 K/ps, with springs to keep hot anions from pairing. r²SCAN then aged each by keeping whichever of over 100 local disturbances lowered it, and r²SCAN+rVV10 relaxed it to zero stress. Plain r²SCAN then relaxed its atoms once more. Each site is a random Ta atom of a cell. The film only relaxes about the defect, and isn't melted or annealed with it, so an impurity that was there during growth may be bonded otherwise. Our plane-wave PAW DFT code relaxed each charge at fixed volume and spin, first in r²SCAN (500 eV) from distorted starts and from the neighbouring charges' structures, and then in HSE06 (450 eV) from the best of those, at Γ. Spin–orbit coupling and zero-point motion are left out. Charged cells have Kumagai and Oba's correction, and vertical levels that of Gake et al., both in our own code, with the film's dielectric constants from perturbation theory in r²SCAN, at Γ in one to three of its cells.", "known_error": "In our tests, mostly on vacancies, H and main-group guests in oxides and nitrides, a site's thermodynamic level in HSE06 moved by 0.05 eV in VASP at the same structures (root mean square), by 0.2 in a cell four times as large, and by 0.2 with 60% more starts, which moved a mean of six sites by 0.1. Most hardly moved, and a few by 1 eV or more. Those starts moved HSE06's vertical levels by 0.4 eV, and formation energies in both HSE06 and r²SCAN by 0.2, apart from two sites in Si₃N₄. Where we compared them, HSE06's gaps of such cells lay from about 1.5 eV under measured ones (SiO₂ and AlN) to about 1 over (Nb₂O₅), so whether a level near an edge is in a real film's gap isn't settled.", "check_against_measurements": "In HSE06, eleven vertical levels in amorphous oxides were 0.9 eV from measured absorption, photoemission and detrapping energies (root mean square), which misses our bar of 0.6, though an absorption also has the attraction that these leave out. The error in a change was 1.2 eV, against 2.1 for predicting none. HSE06's thermodynamic levels in two silicate glasses failed against redox potentials in melts: under 80% of pairs were in order, and changes were worse than predicting none. A melt compensates each charge and these cells don't, and the errors follow the defect's charge, by about 1 eV for each unit.", "definitions": "A level is the Fermi level at which two relaxed charges are equal in energy, whatever barrier lies between them. A vertical level keeps the atoms of its first charge, and has no attraction between electron and hole. Each method's edges are its own highest filled and lowest empty levels of the same cell with nothing added. They can be tail states, and they and the film's own traps can lie on the miscoordinated atoms that a fast quench leaves. U is the level at which a charge gains an electron less that at which it loses one. It is given only at sites where every carrier is on or beside the defect, and the spin on the Re changes in both steps with no bond between anions made or broken, so its mean needn't be the difference of the mean levels. A carrier counts as spread if under about half of it lies in a sphere of 15 atoms' volume. So small a cell can't hold a shallow, hydrogen-like state. A state with no unpaired electron is spin-restricted. Each method has its own state of each charge, which is the lowest that it found, except that one with a spread carrier has to be 0.7 eV lower to count, and one with a carrier trapped elsewhere 0.5 eV. Charges that weren't tried can be lower, as the film itself can trap further carriers. A bond is any contact within 0.45 Å of the covalent radii's sum that no third atom bridges at over 80°. Formation energies have the Fermi level at the method's own valence edge, and exchange atoms with hcp Re and bcc Ta. They leave out what the glass itself gained, where undoing the defect shows a gain. If the Re held all the change, its formal valence would be the charge plus 5. An atom's spin or share is that in its Voronoi cell.", "charges_tried": ["+2", "+1", "0", "−1", "−2"], "site": "2 of 6", "place_angstrom": [2.46, 8.34, 2.86], "bonds_of_the_Ta_that_was_there_in_r2scan": "O at 1.85, O at 1.86, O at 1.89, O at 1.94, O at 2.07 Å", "the_host_cells_atoms_by_number_of_bonds_in_r2scan": {"O": {"2": 39, "3": 36}, "Ta": {"5": 3, "6": 19, "7": 7, "8": 1}}, "structure_before_relaxing_made_from_the_r2scan_host": {"lattice_angstrom": [[10.972, 0.326, 0.178], [0.326, 10.692, 0.306], [0.178, 0.302, 11.403]], "positions_angstrom": {"O1": [9.12, 1.11, 5.41], "O2": [6.64, 9.66, 9.04], "O3": [6.94, 6.23, 7.43], "O4": [2.41, 11.3, 6.2], "O5": [-0.69, 6.85, 5.86], "O6": [0.71, 10.57, 8.87], "O7": [4.7, 2.61, 10.35], "O8": [5.0, 7.22, 8.99], "O9": [5.05, 10.96, 4.93], "O10": [4.13, 5.21, 5.41], "O11": [1.78, 2.2, 9.85], "O12": [7.24, 2.14, 0.61], "O13": [6.12, 8.64, 3.87], "O14": [2.3, 6.56, 7.61], "O15": [3.1, 6.68, 10.69], "O16": [1.21, -0.17, 0.06], "O17": [9.2, 5.9, 4.28], "O18": [11.85, 8.94, 10.78], "O19": [10.72, 2.73, 11.84], "O20": [6.11, 3.66, 3.48], "O21": [3.36, 7.73, 4.37], "O22": [10.75, 1.38, 3.61], "O23": [0.74, 7.41, 3.54], "O24": [1.09, 4.45, 0.43], "O25": [10.9, 8.22, 8.24], "O26": [6.83, 5.93, 4.72], "O27": [7.34, 10.65, 6.46], "O28": [9.76, 2.86, 9.66], "O29": [2.49, 4.42, 9.53], "O30": [5.36, 8.13, 11.57], "O31": [5.08, 6.54, 2.51], "O32": [4.83, 9.87, 7.11], "O33": [9.37, 0.71, 1.64], "O34": [8.5, 4.32, 6.14], "O35": [7.92, 8.31, 6.05], "O36": [9.06, 9.84, 4.25], "O37": [0.17, 4.16, 8.31], "O38": [1.68, 2.04, 1.8], "O39": [10.62, 2.53, 6.91], "O40": [9.73, 5.13, 11.0], "O41": [7.64, 4.14, 8.94], "O42": [5.32, 7.67, 6.09], "O43": [-1.21, 10.54, 10.7], "O44": [2.3, 7.06, 1.43], "O45": [9.37, 5.84, 7.84], "O46": [1.03, 5.11, 5.94], "O47": [9.27, 8.24, 10.52], "O48": [0.05, 4.51, 2.79], "O49": [8.17, 2.11, 7.61], "O50": [3.13, 0.96, 8.37], "O51": [4.05, 9.06, 2.14], "O52": [7.53, 6.54, 10.31], "O53": [1.52, 9.93, 2.88], "O54": [2.13, 5.14, 3.78], "O55": [3.35, 3.11, 3.4], "O56": [2.87, 3.1, 7.06], "O57": [10.34, 6.9, 1.13], "O58": [4.72, 1.64, 1.7], "O59": [1.23, 2.74, 4.7], "O60": [5.44, 5.37, 10.97], "O61": [3.26, 9.29, 9.56], "O62": [6.61, 10.23, 1.36], "O63": [3.38, 4.55, 1.39], "O64": [5.05, 10.72, 10.9], "O65": [4.38, 2.5, 5.35], "O66": [4.72, 4.62, 8.47], "O67": [7.19, 1.25, 9.94], "O68": [7.52, 7.62, 1.45], "O69": [7.94, 5.13, 1.75], "O70": [11.21, 10.17, 6.13], "O71": [0.66, 6.06, 9.71], "O72": [6.82, 1.14, 3.43], "O73": [8.72, 3.01, 3.49], "O74": [9.09, 10.19, 8.16], "O75": [5.35, 1.66, 7.69], "Ta76": [4.45, 6.31, 12.17], "Ta77": [7.82, 4.61, 3.48], "Ta78": [5.12, 9.08, 9.89], "Ta79": [0.24, 5.82, 4.24], "Ta80": [0.33, 6.09, 7.58], "Ta81": [2.77, 3.79, 5.21], "Ta82": [5.98, 8.61, 1.94], "Ta83": [0.95, 6.64, -0.04], "Ta84": [8.39, 6.34, 6.15], "Ta85": [1.78, 3.88, 2.24], "Ta86": [0.42, 0.71, 1.55], "Ta87": [5.6, 1.16, 0.05], "Ta88": [11.29, 4.23, 10.46], "Ta89": [8.83, 1.56, -0.27], "Ta90": [9.37, 9.85, 6.15], "Ta91": [8.78, 6.74, 11.74], "Ta92": [8.68, 1.03, 3.46], "Ta93": [0.26, 1.14, 5.36], "Ta94": [10.26, 9.46, 9.58], "Ta95": [5.11, 2.06, 3.51], "Ta96": [3.45, 2.87, 8.94], "Ta97": [7.32, 11.47, 8.37], "Ta98": [3.45, 6.04, 8.92], "Ta99": [6.5, 5.53, 9.11], "Ta100": [6.09, 9.38, 5.7], "Ta101": [3.84, 0.93, 6.44], "Ta102": [4.97, 6.63, 4.59], "Ta103": [2.15, 10.82, 9.91], "Ta104": [9.28, 3.69, 7.79], "Re105": [2.46, 8.34, 2.86]}}, "gap_in_hse06_ev": 4.84, "gap_in_r2scan_ev": 3.73, "levels": [{"charges": "+2/+1", "above_valence_edge_in_hse06_ev": 2.39, "below_conduction_edge_in_hse06_ev": 2.45, "above_valence_edge_in_r2scan_ev": 1.86}, {"charges": "+1/0", "above_valence_edge_in_hse06_ev": 2.87, "below_conduction_edge_in_hse06_ev": 1.98, "above_valence_edge_in_r2scan_ev": 2.27}, {"charges": "0/−1", "above_valence_edge_in_hse06_ev": 3.87, "below_conduction_edge_in_hse06_ev": 0.97, "above_valence_edge_in_r2scan_ev": 3.17}, {"charges": "−1/−2", "above_valence_edge_in_hse06_ev": 4.0, "below_conduction_edge_in_hse06_ev": 0.84, "above_valence_edge_in_r2scan_ev": 3.09}], "vertical_levels": [{"from_charge": "+2", "to_charge": "+1", "above_valence_edge_in_hse06_ev": 3.45, "below_conduction_edge_in_hse06_ev": 1.39}, {"from_charge": "+1", "to_charge": "+2", "above_valence_edge_in_hse06_ev": 1.29, "below_conduction_edge_in_hse06_ev": 3.55}, {"from_charge": "+1", "to_charge": "0", "above_valence_edge_in_hse06_ev": 3.91, "below_conduction_edge_in_hse06_ev": 0.93}, {"from_charge": "0", "to_charge": "+1", "above_valence_edge_in_hse06_ev": 1.81, "below_conduction_edge_in_hse06_ev": 3.04}, {"from_charge": "0", "to_charge": "−1", "above_valence_edge_in_hse06_ev": 4.7, "below_conduction_edge_in_hse06_ev": 0.14}, {"from_charge": "−1", "to_charge": "0", "above_valence_edge_in_hse06_ev": 2.27, "below_conduction_edge_in_hse06_ev": 2.57}, {"from_charge": "−2", "to_charge": "−1", "above_valence_edge_in_hse06_ev": 2.52, "below_conduction_edge_in_hse06_ev": 2.33}], "u_by_charge_in_hse06_ev": {"+1": 0.48, "0": 1.01, "−1": 0.13}, "states_in_hse06": [{"charge": "+2", "unpaired_electrons": 0, "lowest_of_the_charges_tried_at_fermi_levels": "below 2.39 eV", "formation_energy_in_r2scan_ev": 1.56, "correction_included_in_hse06_ev": 0.27, "bonds_of_the_added_Re": "O at 1.72, O at 1.74, O at 1.74, O at 1.81, O at 1.99 Å", "unpaired_electrons_tried_in_either_method": [0], "starts": {"HSE06": 1, "r²SCAN": 6}, "largest_force_ev_per_angstrom": 0.033, "relaxed_positions_of_atoms_that_moved_over_0.15_angstrom": {"O44": [2.26, 7.2, 1.5], "O51": [3.91, 9.03, 2.2], "O63": [3.34, 4.66, 1.48], "O68": [7.66, 7.66, 1.5], "Ta82": [6.12, 8.51, 1.93]}}, {"charge": "+1", "unpaired_electrons": 1, "carriers": "on or beside the defect", "lowest_of_the_charges_tried_at_fermi_levels": "above 2.39 eV and below 2.87 eV", "formation_energy_in_r2scan_ev": 3.42, "correction_included_in_hse06_ev": 0.07, "bonds_of_the_added_Re": "O at 1.73, O at 1.78, O at 1.83, O at 1.86, O at 2.00 Å", "atoms_with_most_spin": [{"atom": "Re105", "spin": 0.64}, {"atom": "O51", "spin": 0.14, "from_the_added_atom_angstrom": 1.8, "bonds": "Re at 1.83, Ta at 2.05 Å"}], "unpaired_electrons_tried_in_either_method": [1], "starts": {"HSE06": 1, "r²SCAN": 6}, "largest_force_ev_per_angstrom": 0.034}, {"charge": "0", "unpaired_electrons": 2, "carriers": "on or beside the defect", "lowest_of_the_charges_tried_at_fermi_levels": "above 2.87 eV and below 3.87 eV", "formation_energy_in_r2scan_ev": 5.69, "bonds_of_the_added_Re": "O at 1.80, O at 1.80, O at 1.85, O at 1.94, O at 2.01 Å", "atoms_with_most_spin": [{"atom": "Re105", "spin": 1.33}, {"atom": "O51", "spin": 0.13, "from_the_added_atom_angstrom": 1.9, "bonds": "Ta at 1.90, Re at 1.94 Å"}, {"atom": "O53", "spin": 0.1, "from_the_added_atom_angstrom": 1.8, "bonds": "Re at 1.80, Ta at 1.98 Å"}], "other_minima": [{"uncorrected_energy_over_this_in_hse06_ev": 0.45, "unpaired_electrons": 0}], "unpaired_electrons_tried_in_either_method": [0, 2], "starts": {"HSE06": 2, "r²SCAN": 10}, "largest_force_ev_per_angstrom": 0.017}, {"charge": "−1", "unpaired_electrons": 3, "carriers": "on or beside the defect", "lowest_of_the_charges_tried_at_fermi_levels": "above 3.87 eV and below 4.00 eV", "formation_energy_in_r2scan_ev": 8.87, "correction_included_in_hse06_ev": 0.05, "bonds_of_the_added_Re": "O at 1.84, O at 1.89, O at 1.96, O at 1.99, O at 2.01 Å", "atoms_with_most_spin": [{"atom": "Re105", "spin": 2.05}, {"atom": "O21", "spin": 0.13, "from_the_added_atom_angstrom": 1.9, "bonds": "Ta at 1.85, Re at 1.89 Å"}, {"atom": "O51", "spin": 0.13, "from_the_added_atom_angstrom": 2.0, "bonds": "Ta at 1.90, Re at 1.96 Å"}, {"atom": "O44", "spin": 0.13, "from_the_added_atom_angstrom": 2.0, "bonds": "Re at 1.99, Ta at 2.06, Ta at 2.19 Å"}], "other_minima": [{"uncorrected_energy_over_this_in_hse06_ev": 0.12, "unpaired_electrons": 1}], "unpaired_electrons_tried_in_either_method": [1, 3], "starts": {"HSE06": 2, "r²SCAN": 11}, "largest_force_ev_per_angstrom": 0.019, "relaxed_positions_of_atoms_that_moved_over_0.15_angstrom": {"O21": [3.36, 7.39, 4.06], "O31": [5.2, 6.51, 2.42], "O44": [2.37, 6.87, 1.48], "Re105": [2.33, 8.35, 2.8]}}, {"charge": "−2", "unpaired_electrons": 2, "carriers": "on or beside the defect", "lowest_of_the_charges_tried_at_fermi_levels": "above 4.00 eV", "formation_energy_in_r2scan_ev": 11.96, "correction_included_in_hse06_ev": 0.23, "bonds_of_the_added_Re": "O at 1.86, O at 1.93, O at 1.96, O at 1.99, O at 2.07 Å", "atoms_with_most_spin": [{"atom": "Re105", "spin": 1.47}, {"atom": "O51", "spin": 0.14, "from_the_added_atom_angstrom": 2.0, "bonds": "Ta at 1.91, Re at 1.96 Å"}, {"atom": "O23", "spin": 0.1, "from_the_added_atom_angstrom": 2.0, "bonds": "Ta at 1.82, Re at 1.99 Å"}], "other_minima": [{"uncorrected_energy_over_this_in_hse06_ev": 0.39, "unpaired_electrons": 4, "carriers": "some away from the defect"}], "unpaired_electrons_tried_in_either_method": [0, 2, 4], "starts": {"HSE06": 2, "r²SCAN": 13}, "largest_force_ev_per_angstrom": 0.032, "relaxed_positions_of_atoms_that_moved_over_0.15_angstrom": {"O5": [-1.01, 7.28, 5.73], "O15": [3.19, 6.83, 10.86], "O16": [1.2, 0.03, 0.03], "O21": [3.3, 7.36, 3.9], "O28": [9.65, 2.95, 9.73], "O30": [5.46, 8.03, 11.49], "O31": [5.26, 6.41, 2.42], "O35": [7.67, 8.27, 5.99], "O37": [0.12, 4.25, 8.43], "O38": [1.56, 2.28, 1.89], "O40": [9.85, 5.31, 10.94], "O42": [5.07, 7.71, 5.99], "O44": [2.36, 6.31, 1.77], "O46": [0.69, 5.31, 6.02], "O48": [0.1, 4.67, 2.76], "O51": [3.97, 8.86, 1.92], "O53": [1.6, 9.97, 2.71], "O54": [2.04, 5.08, 4.0], "O59": [1.26, 2.71, 4.92], "O63": [3.58, 4.23, 1.22], "O66": [4.57, 4.68, 8.59], "O71": [1.07, 6.27, 9.66], "Ta76": [4.5, 6.16, 12.21], "Ta80": [0.34, 6.16, 7.75], "Ta83": [1.09, 6.79, 0.25], "Ta85": [1.92, 4.12, 2.24], "Ta90": [9.39, 9.63, 6.13], "Ta98": [3.23, 6.08, 9.05], "Re105": [2.23, 8.23, 2.54]}}]}